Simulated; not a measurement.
{"formula": "YBiO3", "space_group": "Pnma", "property": "point defect", "of": {"defect": "Y vacancy"}, "method": {"name": "r²SCAN supercell at one k-point, searched from several starting structures in PBEsol, corrected for its size, and set against HSE06's band edges", "program": "VASP 6.6.1, with our DFT code for the band edges and the permittivity, and pydefect 0.10.1 for the correction"}, "notes": ["Charges from +3 to −3 were calculated, in a supercell of 80 atoms whose images lie 11.5 Å apart. There, at one mean-value k-point, away from Γ, VASP relaxed 41 defect structures with PBEsol, and then, with r²SCAN, the best at each charge that the defect held. A relaxation stops, often at its first step in the second functional, once it is predicted to gain under 4 meV more in the first or 8 meV in the second, and that gain is counted. One that runs out of steps may have up to 50 meV left. The size correction (after Kumagai and Oba) uses a static permittivity of 22 to 39 by axis.", "In such a compound of Bi, HSE06's gap may be too wide as well as too narrow, and the levels' depths err with it. The edges' error also passes into the formation energies of charged states, and of those with a shallow or localised carrier.", "The remaining notes are on the crystal's structure and ground state.", "With spin–orbit coupling a gap in r²SCAN is usually too narrow, so it needn't be nearer the real one than the gap without."], "caution": "Some of these results are doubtful; see the notes after them.", "structure": {"cell": {"a": 6.233, "b": 8.395, "c": 5.755}, "sites": [["Y", "4a", 0, 0, 0], ["Bi", "4c", 0.0302, 0.25, 0.4875], ["O", "4c", 0.4486, 0.25, 0.6484], ["O", "8d", 0.1798, 0.567, 0.6638]], "relaxed_in": "r²SCAN", "starting_structure": "a calculated one from the Alexandria database"}, "values": {"host_band_gap_eV": 3.94, "stable_charges": null, "transition_levels": [{"charges": "-2/-3", "above_valence_band_eV": null, "below_conduction_band_eV": null}], "formation_energy_with_fermi_level_at_valence_band_top_eV": {"-2": null, "-3": 5.87}, "formation_energy_with_fermi_level_in_mid_gap_eV": -0.04, "growth_for_these_energies": {"favours_the_defect": "most", "chemical_potentials_from_elements_at_0_K_eV": {"Y": -8.03}, "in_equilibrium_with": ["the phases into which the crystal would decompose, in its place", "O₂ gas at 1000 K and 1 bar", "solid Y₂O₃ from the Materials Project"]}, "opposite_growth": {"chemical_potentials_from_elements_at_0_K_eV": {"Y": -6.37}, "in_equilibrium_with": ["the phases into which the crystal would decompose, in its place", "elemental Bi", "solid Y₂O₃ from the Materials Project", "solid Y₃Bi₅O₁₂ (structure by analogy)"], "adds_to_formation_energy_eV": 1.66}}, "ground_state": {"method": "r²SCAN", "program": "our DFT code", "energy_above_hull_meV_per_atom": 53, "magnetic_order": "none"}, "notes_on_the_results": {"notes": ["Aligned by the mean electrostatic potential, HSE06's valence-band top lies 0.44 eV below r²SCAN's, and its conduction-band bottom 0.16 eV above r²SCAN's, whose gap is 3.34 eV with the supercell's settings. These values leave out spin–orbit coupling, which narrows the ground state's gap by 0.40 eV. Unless it is said below, a deep level stays put while those edges move, so its depth changes by that edge's shift.", "The level (−2/−3) isn't settled: at a charge of −2, the search for a trapped hole found only one that has at most a quarter of its orbital on any one atom, and whose depth this method can't give. Such a carrier can still be a small polaron that one atom shares with its neighbours. By r²SCAN or r²SCAN+rVV10, with the self-interaction taken out, most that we examined had over two thirds of their orbital on seven atoms. Whatever that state's energy, the charges −1 and −3 cross 0.90 eV above the valence-band top and 3.05 eV below the conduction-band bottom.", "At a charge of −3, its 6 nearest O (at first 2.28 to 2.31 Å away) move about 0.2 Å outwards. At a charge of −1, its 6 nearest O (at first 2.28 to 2.31 Å away) move by 0.1 to 0.4 Å outwards. At a charge of +1, its 6 nearest O (at first 2.28 to 2.31 Å away) move by 0.1 to 0.4 Å outwards.", "These energies put the crystal 53 meV per atom above its competing phases of other formulas, so it is taken as level with them, which narrows the chemical potentials' range or fixes them.", "At a charge of +1 at least one starting structure didn't settle, or rearranged the whole cell, and is left out. At a charge of −1 or above, the vacancy's holes can bond the anions around it in many ways. So further starting structures brought those anions together, or moved one towards the empty site. The most promising new structures, if any, were also relaxed in r²SCAN, and count where it finds them clearly lower. A still lower one isn't ruled out.", "These further numbers aren't settled. A state at a charge of −2 isn't counted, since a carrier might trap itself more deeply. If it is counted, then by r²SCAN's own states, at +3, +2, +1, 0, −1, −2 and −3, the metastable (−2/−3) lies 0.36 eV above the valence-band top. A carrier in a wide orbital is counted from its band edge there, and moves with it from r²SCAN to HSE06. The energy of a hole in a wide orbital depends on the cell. At its one k-point, the perfect crystal's highest filled level lies 0.17 eV below the valence-band top. At a charge of −2 the search for a trapped hole found one that is bound by 0.88 eV, but only 22% of it lies on its leading atom. The distortion that traps the hole costs 0.78 eV, so that its light would peak at 2.28 eV.", "Whether a charge more positive than −2 is stable isn't known, since that turns on an energy that this method can't give.", "These numbers aren't settled, and are only for information. The charges that came out stable are +1, −1 and −3. With the Fermi level at the valence-band top, the formation energy came out at 3.86 eV at a charge of +3, 2.83 eV at +2, 2.76 eV at +1, 4.03 eV at 0, 4.08 eV at −1 and 5.63 eV or less at −2. A bound isn't a run's energy, but that of the next charge with a weakly bound carrier added. Counted from the valence-band top, the runs put the level (+1/−1) at 0.66 eV and the level (−1/−3) at 0.90 eV.", "O₂ is taken as no richer than at 1000 K and 1 bar, and all else is at 0 K. With the Fermi level less than 1.98 eV below the conduction-band bottom its energy is below zero, so it would form until it had pushed the Fermi level back. No growth is in equilibrium with so unstable a crystal. Its own atoms' chemical potentials are on average 0.05 eV higher than those that are used, and one element's may be many times that, which would shift the formation energies, but not the levels.", "Another form of this crystal is 2 meV per atom lower, so this one may be unstable to a distortion that this supercell can't hold.", "The remaining notes are on the crystal's structure and ground state.", "Without spin–orbit coupling, a wide gap in r²SCAN of an oxide of Bi is typically within about 10% of the measured edge of absorption."], "on_the_method": {"known_error": "This sort of defect wasn't checked systematically, but donors' levels deeper than 0.1 eV were 0.4 eV from measured ones on average, and anion vacancies' 0.6 eV; formation energies were 0.5 eV off for Schottky and Frenkel pairs, nearly all in halides, and a like calculation of neutral oxygen vacancies was 0.8 eV off."}}, "run_times": {"this_property": ["Our DFT code, r²SCAN single point (20 atoms, 36 k-points): 16 s on 4 vCPUs (Intel Xeon).", "Our DFT code, HSE06 single point with band energies (20 atoms, 24 k-points, bands at 3 k-points): 76 s on 16 vCPUs (AMD EPYC).", "Our DFT code, r²SCAN single point with band energies (20 atoms, 64 k-points, bands at 4 k-points): 13 s on 4 vCPUs (AMD EPYC).", "Our DFT code, r²SCAN DFPT Γ-point phonons, permittivity and Born charges with their ground state (20 atoms, 36 k-points, further k-points of its own for the field's response): 62 s on 16 vCPUs (AMD EPYC).", "pydefect, finite-size charge corrections, 53 runs: 1 to 5 s each on 4 vCPUs, summing to 2.3 min.", "Its runs, timed or not, include those on the perfect crystal, and any on an element, but not those behind its hull of competing phases."]}}